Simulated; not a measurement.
{"formula": "ZrH2Te", "space_group": "R3m", "property": "effective masses", "method": {"name": "r²SCAN without spin–orbit coupling or phonons, as the bare bands' conductivity masses, averaged over each edge's carriers at 300 K", "program": "The DFT code and BoltzTraP2 26.3.1", "known_error": "In our tests against HSE06 with spin–orbit coupling, r²SCAN's mean masses were 8% off for the electrons of 12 semiconductors and 13% off for the holes of nine, which were mostly too light."}, "notes": ["A carrier's mass is the harmonic mean over directions.", "The distance to the next band is the least at one k-point, among the states within 0.1 eV of the edge.", "Spin–orbit coupling on its heavy atoms can change the masses markedly.", "Coordinates of k are in the reciprocal axes of the conventional cell."], "caution": "The crystal's structure or ground state is in some doubt; see the notes after the results.", "structure": {"cell": {"a": 3.611, "c": 15.132}, "sites": [["Zr", "3a", 0, 0, 0], ["H", "3a", 0, 0, 0.318], ["H", "3a", 0, 0, 0.62], ["Te", "3a", 0, 0, 0.7996]], "relaxed_in": "r²SCAN", "starting_structure": "a calculated one from the Alexandria database"}, "values": {"electron_mass_mₑ": 0.35, "electron_masses_by_direction_mₑ": {"in the ab plane": 0.34, "along c": 0.39}, "electron_density_of_states_mass_mₑ": 1.3, "effective_density_of_conduction_states_at_300_K_per_cm3": 3.5e+19, "conduction_bottom_at": "near k = (0.13, 0.13, 1.5)", "distance_to_the_next_conduction_band_eV": 0.98, "hole_mass_mₑ": 0.3, "hole_masses_by_direction_mₑ": {"in the ab plane": 0.23, "along c": 0.85}, "hole_density_of_states_mass_mₑ": 1.3, "effective_density_of_valence_states_at_300_K_per_cm3": 3.8e+19, "valence_top_at": "near k = (0.06, 0, 1.39)", "distance_to_the_next_valence_band_eV": 0.79}, "ground_state": {"method": "r²SCAN", "program": "dft", "energy_above_hull_meV_per_atom": 0, "magnetic_order": "none"}, "notes_on_the_results": {"notes": ["The remaining notes are on the crystal's structure and ground state.", "In r²SCAN, a gap as narrow as this crystal's is often half the real one, or less."]}, "run_times": {"this_property": ["r²SCAN single point with band energies, 6 runs (4 atoms, 392 k-points): from 6 s (bands at 2 k-points) to 17 s (bands at 320 k-points) on 4 vCPUs (Intel Xeon), summing to 69 s.", "BoltzTraP2, band interpolation and Boltzmann transport (4 atoms, 3 bands, 613 irreducible k-points): 15 s on 4 vCPUs (Intel Xeon).", "Together these used 5.6 vCPU-minutes."]}}